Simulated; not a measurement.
{"formula": "Sb2Te3", "space_group": "R-3m", "property": "an insulator's gap, onset of absorption and refractive index, with and without spin–orbit coupling", "method": {"name": "an absorption spectrum with spin–orbit coupling, starting from the crystal as relaxed in r²SCAN+rVV10", "program": "dft", "settings": {"gap": "HSE06", "wavelength": 589, "thickness": 500}, "run_in": "r²SCAN with spin–orbit coupling", "in_general": "Direct transitions are summed as independent particles on r²SCAN's bands, with spin–orbit coupling and without it. Both spectra get the shift that would give the plain one the chosen gap. Excitons, local fields and phonons are left out. With HSE06's gap, it missed various papers' measurements by 0.4 eV on average, mostly too low, for 15 gaps of Tl, Pb and Bi compounds, and by +4% for eight indices. The DFT code gives the band edges and the shifted dielectric function. By standard formulas, our own scripts work out the absorption, the indices and a film's limiting efficiency under the ASTM G173 spectrum, from NREL."}, "notes": ["Optical spectrum by independent particles, in the DFT code with r²SCAN and spin–orbit coupling, on the structure that r²SCAN+rVV10 relaxed, without excitons, local fields or phonons. Each transition is smeared by 0.1 eV, which limits how well an onset is placed."], "caution": "Some of these results are doubtful; see the notes after them.", "structure": {"cell": {"a": 4.284, "c": 31}, "sites": [["Sb", "6c", 0, 0, 0.3971], ["Te", "3a", 0, 0, 0], ["Te", "6c", 0, 0, 0.2148]], "relaxed_in": "r²SCAN+rVV10", "starting_structure": "a measured one from the Crystallography Open Database"}, "values": {"band_gap_with_spin–orbit_coupling_in_eV": null, "excess_of_the_least_direct_gap_over_the_band_gap_with_spin–orbit_coupling_in_eV": null, "photon_energy_at_which_absorption_reaches_1_per_μm_with_spin–orbit_coupling_in_eV": null, "height_of_the_onset_of_absorption_above_the_band_gap_with_spin–orbit_coupling_in_eV": null, "spread_of_the_onset_of_absorption_between_polarisations_with_spin–orbit_coupling_in_eV": null, "absorption_coefficient_at_589_nm_with_spin–orbit_coupling_in_per_μm": null, "limiting_solar_efficiency_of_a_film_500_nm_thick_with_spin–orbit_coupling_in_%": null, "refractive_index_at_589_nm_with_spin–orbit_coupling": null, "refractive_index_at_589_nm_if_that_lies_below_the_direct_gap_with_spin–orbit_coupling": null, "long-wave_refractive_index_by_independent_particles_with_spin–orbit_coupling": null, "electronic_permittivity_by_independent_particles_with_spin–orbit_coupling": null, "birefringence_at_589_nm_with_spin–orbit_coupling": null, "birefringence_at_589_nm_if_that_lies_below_the_direct_gap_with_spin–orbit_coupling": null, "long-wave_birefringence_by_independent_particles_with_spin–orbit_coupling": null, "Abbe_number_with_spin–orbit_coupling": null}, "notes_on_the_results": {"notes": ["The coupling has inverted r²SCAN's bands, as their symmetry shows, so the gap has closed and opened again. A shift would move such a gap the wrong way. So the spectrum isn't moved to the chosen gap. r²SCAN's least direct gap is 0.11 eV with the coupling and 0.31 without, and its band gap 0.09 and 0.31.", "Averaged over polarisations, absorption reaches 1 per μm (10⁴ cm⁻¹) at 0.21 eV, which is 0.13 eV above the band gap of 0.09 eV, and 10 per μm at 0.77 eV. At 589 nm (2.10 eV) it is 113 per μm.", "Some polarisation reaches 1 per μm at 0.18 eV, and at 0.36 eV all of them do, a spread of 0.18 eV. By axis, it is first reached at 0.18 eV across c and 0.36 eV along c.", "Up to 7 eV, the mean ε₂ has a peak of 59 at 1.8 eV.", "With the ions held, the mean permittivity is 52.77 in the static limit, for a long-wave index of 7.26 and a birefringence of 1.492. At 589 nm the mean refractive index is 4.07 (3.57 across c and 4.94 along c), with a birefringence of 1.360. That photon's energy lies above the direct gap, so the index there is the real part of a complex one, and can change fast with the wavelength. The mean index doesn't rise from 656 nm to 486, where it is 5.41 and 2.81, so it has no Abbe number.", "Sunlight (AM1.5G) offers 69.0 mA/cm² above the band gap of 0.09 eV, of which a film 500 nm thick on a mirror, with no reflection at its front, absorbs 68.8. With only the radiative loss of a perfect absorber with that gap, the film's efficiency would be 0.1%.", "Without the coupling, by the same functional and shift, absorption would reach 1 per μm at 0.47 eV, which is 0.16 eV above its band gap of 0.31 eV; at 589 nm the absorption would be 118 per μm and the index 4.49; the film's efficiency would be 5.2%.", "Local fields would lower the index and the absorption most for light polarised perpendicular to its layers. With the coupling the unshifted direct gap is under 0.15 eV. In this sum one k-point at so narrow a gap stands for its whole cell of the mesh, or is missed, so the absorption near the edge and the permittivity can be out several times over.", "These values don't count as results."]}, "run_times": {"this_calculation": ["r²SCAN single point, 2 runs (5 atoms): 2 s (64 k-points) and 6 s (338 k-points) on 4 vCPUs (Intel Xeon).", "r²SCAN single point with band energies, 4 runs (5 atoms, 169 k-points): from 6 s (bands at 22 k-points) to 12 s (bands at 88 k-points) on 4 vCPUs (Intel Xeon), summing to 31 s.", "HSE06 single point with band energies, 2 runs (5 atoms, 100 k-points): 51 s (bands at 8 k-points) and 2.2 min (bands at 3 k-points) on 16 vCPUs.", "r²SCAN+SOC single point with band energies (5 atoms, 100 k-points, with a search for the band edges over many further k-points): 1.7 min on 16 vCPUs (Intel Xeon).", "r²SCAN+SOC ground state and band symmetries (5 atoms, 6×6×6 k-mesh): 33 s on 16 vCPUs (Intel Xeon).", "r²SCAN+SOC single point with independent-particle optics (5 atoms, 169 k-points, 10,816-point k-mesh for the optics, 58 empty bands): 31 min on 16 vCPUs (Intel Xeon).", "r²SCAN single point with independent-particle optics (5 atoms, 169 k-points, 10,816-point k-mesh for the optics, 29 empty bands): 1.7 min on 16 vCPUs (Intel Xeon).", "r²SCAN single point with independent-particle optics (5 atoms, 242 k-points, 29 empty bands): 2.3 min on 4 vCPUs (Intel Xeon).", "Together these used 10 vCPU-hours."]}}